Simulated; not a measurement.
{"formula": "Sb", "space_group": "Im-3m", "property": "relaxed structure and formation energy", "method": {"name": "r²SCAN+rVV10", "program": "dft", "known_error": "On elements in our tests, it missed measured volumes by 1.5% on average."}, "notes": ["A learned potential took the relaxation's first steps, and DFT finished it. No distortion of lower symmetry was looked for, except any that an order of spins or orbitals brings, so the crystal may be unstable against one.", "The values with spin–orbit coupling rest on a further run, with no atom moved. All the others leave it out.", "The hull is built from a list of measured and predicted phases of these elements, in the same method. Most of those were relaxed by a learned potential and then loosely by DFT, which in a few left the potential's cell as it was.", "The states at the Fermi level are averaged over about 0.1 eV.", "The formation energy is relative to rhombohedral Sb."], "values": {"formation_energy_eV_per_atom": 0.319, "energy_above_hull_meV_per_atom": 319, "cohesive_energy_eV_per_atom": 2.48, "band_gap_eV": 0.0, "states_at_fermi_level_per_eV_per_atom": 0.59, "unenhanced_sommerfeld_coefficient_mJ_per_K2_per_mol_of_atoms": 1.39, "density_g_per_cm3": 7.63, "volume_Å3_per_atom": 26.51, "magnetic_order": "none", "formation_energy_with_spin_orbit_eV_per_atom": 0.319, "band_gap_with_spin_orbit_eV": 0.0, "states_at_fermi_level_with_spin_orbit_per_eV_per_atom": 0.59, "dimensions_of_bonding": 3, "is_polar": false, "nearest_neighbours_Å": {"Sb–Sb": 3.25}, "neighbours": {"Sb": "8 Sb at 3.25 Å [cube]"}}, "measured": ["Measured on Sb (R-3m): Sommerfeld coefficient 0.112 mJ/(K²·mol of atoms) (low-temperature calorimetry).", "Measured on Sb (rhombohedral, R-3m): Sommerfeld coefficient 0.105 mJ/(K²·mol of atoms).", "Measured on Sb (R-3m): Sommerfeld coefficient 0.11 mJ/(K²·mol of atoms) (low-temperature heat capacity).", "Measured on Sb (amorphous): band gap 0.1 eV.", "Measured on Sb (R-3m): cohesive energy 265 kJ/mol (0 K).", "Measured on Sb (rhombohedral, R-3m): cohesive energy 2.75 eV per atom.", "Measured on Sb (R-3m): cohesive energy 62 kcal/mol (heat of sublimation).", "Measured on Sb (alpha (grey), rhombohedral, R-3m): density 6.68 g/cm³ (298 K).", "Measured on Sb (hex, R-3m): density 6.697 g/cm³.", "Measured on Sb (rhombic): density 6.62 g/cm³.", "Measured on Sb (amorphous, IV, explosive): formation enthalpy 2.54 kcal/mol, or 0.11 eV/atom (298 K, relative to crystalline Sb III).", "Measured on Sb (amorphous, IV explosive): formation enthalpy 2.54 kcal/mol (298 K).", "Measured on Sb (amorphous, IV, explosive): formation enthalpy 0.11 eV/atom (298 K, relative to crystalline Sb III).", "Measured on Sb (R-3m): volume 30.20 Å³/atom (diffraction).", "Measured on Sb (R-3m): volume 29.96 Å³/atom (4 K, diffraction)."], "structure": {"cell": {"a": 3.757}, "sites": [["Sb", "2a", 0, 0, 0]], "relaxed_in": "r²SCAN+rVV10", "before_relaxation": {"source": "a calculated one from the Materials Project", "space_group": "Im-3m", "cell": {"a": 3.743}, "sites": [["Sb", "2a", 0, 0, 0]]}}, "notes_on_the_results": {"notes": ["Another structure of this formula, a measured one (COD 9009655) in space group R-3m, whose strongest bonds, judged by their lengths, form layers, lies 319 meV per atom below the crystal. That structure has a formation energy of 0.001 eV per atom and 31.2 Å³ per atom, and is listed with 2 atoms in its primitive cell. On its own mesh of k-points, that structure's gap is zero in r²SCAN+rVV10.", "No moments survive from a start with parallel spins."]}, "run_times": {"relaxation_and_ground_state": ["r²SCAN+rVV10 single point (1 atom, 7×7×7 k-mesh, spin-polarised): 4 s on 4 vCPUs (AMD EPYC).", "r²SCAN+rVV10 relaxation, 2 runs (1 atom): 8 s (15×15×15 k-mesh, 5 steps) and 11 s (20×20×20 k-mesh, 4 steps) on 4 vCPUs.", "r²SCAN+rVV10 single point with band energies (1 atom, 12×12×12 k-mesh, bands at 256 k-points): 4 s on 4 vCPUs (Intel Xeon).", "r²SCAN+rVV10 single point with density of states (1 atom, 18×18×18 k-mesh): 3 s on 4 vCPUs (Intel Xeon).", "r²SCAN+rVV10+SOC single point with density of states (1 atom, 18×18×18 k-mesh): 13 s on 4 vCPUs (Intel Xeon).", "Together these used 2.9 vCPU-minutes."]}}